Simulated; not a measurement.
{"property": "adsorption energy", "adsorbate": "Cl2", "adsorbate_name": "chlorine", "adsorbate_formula": "Cl2", "surface": "a free monolayer of WS₂", "series": ["Adsorption of chlorinating gases on a free monolayer of WS₂, changing the gas", "Adsorption of Cl2 on layered materials, changing the material"], "definition": "The energy of the slab with one adsorbate, less those of the relaxed clean slab and the free adsorbate, so that a negative one means binding. It has no zero-point, thermal or spin–orbit term.", "method": "Plane-wave PAW DFT, with a dipole correction and Gaussian smearing of 0.01 eV, extrapolated to none. r²SCAN+rVV10 relaxed the slabs at a cutoff of 570 eV with a shifted 2×2 mesh. rev-vdW-DF2, RPBE-D3, HSE06-D3 and ωB97M-V are self-consistent single points on those structures, at 510 eV (570 for ωB97M-V). D3 is the dftd3 library's, with zero damping for RPBE and Becke–Johnson damping for HSE06. The free adsorbate is in a box, at Γ. The DFT code's cutoffs are the middle of a smooth edge, and its single points have its search for lower electronic states. The slab's runs have no spin, and that with the adsorbate was tested for a magnetic state.", "slab": "The sheet has the bulk crystal's lattice, and one atom is held so that it can't drift. Its cell has 32 S and 16 W, and one adsorbate on one side, which is 0.72 per nm².", "search": "The learned potential PET-MAD with D3 proposed poses from 80 starts and 24 further moves. DFT took a few steps in 7 trials, and went on to relax 4. The search was for the whole molecule, and didn't look for its reactions, whose products may lie much lower. Starts were put in contact, so a barrier may lie between the gas and a structure here.", "known_errors": "Against 9 measured energies of hydrocarbons, N₂ and CO on graphite or graphene, r²SCAN+rVV10 passed our check. It missed them by 0.01 eV on average (3% of their mean), and changes between like cases by 0.02 eV (7%). The other methods' errors in the energies were 6% in rev-vdW-DF2 and 6% in RPBE-D3. None of those adsorbates had Cl, so this case counts as unchecked. In 76 adsorptions of molecules on silicon and, less often, its oxide and nitride, mostly weak ones, the mean differences from our values corrected to CCSD(T) were 8% (0.05 eV) for r²SCAN+rVV10, 10% for rev-vdW-DF2, 12% for ωB97M-V, 15% for RPBE-D3 and 17% for HSE06-D3. In 70 random cases, two searches that were at least as thorough as this one differed by over 0.05 eV in five (by up to 1.2 eV, or about 50%), and in a sixth only one of them found a minimum with the molecule whole. So a lower structure is missed in a few per cent or more. In 25 cases, 1.3 to 2 times the area moved the energy by 0.02 eV on average (1%), and 0.19 at most. In 27 cases on nine crystalline faces, a slab half as thick again moved it by 0.01 eV on average (1%) and 0.08 at most, but on rutile TiO₂(110) the thickness moved it by up to 0.3 eV (12%).", "adsorption_energy_eV": {"r²SCAN+rVV10": -0.25, "rev-vdW-DF2": -0.27, "RPBE-D3": -0.24, "HSE06-D3": -0.31, "ωB97M-V": -0.16}, "agreement": "The 5 functionals agree on the sign. They span 0.15 eV, or 60% of r²SCAN+rVV10's value.", "in_r²SCAN+rVV10": {"geometry": {"about": "A bond here is a distance within 0.4 Å of the sum of two covalent radii, or 0.3 Å with H.", "binding": "No atom of it is within bonding distance of the surface, and it has no ordinary hydrogen bond.", "pair_that_comes_nearest_to_a_bond_ang": {"adsorbate Cl to surface S": 2.82}, "height_of_its_lowest_Cl_over_the_outermost_S_ang": 2.78, "its_most_changed_bonds_free_and_adsorbed_ang": {"Cl–Cl": [[1.99, 2.032]]}, "largest_move_in_the_slab_but_for_H_ang": {"S": 0.02}, "shortest_distance_to_its_periodic_images_ang": 12.54}, "parts_of_the_energy_eV": {"straining_the_slab": 0.0, "straining_the_adsorbate": 0.02, "joining_the_two_in_those_shapes": -0.27}, "rVV10's_term_within_the_whole_eV": -0.13, "bader_charges_e": {"net_on_the_adsorbate's_atoms": -0.09}, "dipole_of_the_free_adsorbate_debye": 0.0, "shift_of_the_vacuum_level_on_adsorption_eV": 0.27, "vibrations": {"about": "Harmonic and unscaled. The slab is fixed. Modes against the surface are rough, and those under 100 cm⁻¹ aren't listed.", "free_per_cm": [554], "adsorbed_per_cm": [460], "change_of_zero_point_energy_on_adsorption_eV": 0.01}, "structure": {"about": "In Å, from the slab's nearest atom, with z along the outward normal.", "cell_ang": [[12.682, 0.0, 0.0], [-6.341, 10.983, 0.0], [0.0, 0.0, 20.0]], "adsorbate": ["Cl 0.09 -0.31 2.80", "Cl 0.18 -0.61 4.81"], "nearest_atoms_of_the_slab": ["S 0.00 0.00 0.00", "S 1.58 -2.75 0.02", "S -1.58 -2.75 0.03", "S 3.17 0.00 0.03", "S -3.17 0.00 0.02", "S 1.58 2.75 0.02", "S -1.58 2.75 0.02", "W 0.00 -1.84 -1.54", "W 1.59 0.92 -1.54", "W -1.59 0.92 -1.54"]}}, "orbital_levels_from_the_vacuum_eV": {"about": "A thin slab's edges differ from a thick crystal's, and may be those of either face. An empty level within 1.2 eV of the vacuum is left out.", "r²SCAN+rVV10": {"clean_slab_over_the_whole_zone": {"highest_filled": -5.95, "lowest_empty": -3.98}, "free_adsorbate": {"highest_filled": -7.58, "lowest_empty": -4.12}, "clean_slab_on_the_mesh": {"highest_filled": -6.01, "lowest_empty": -3.9}, "with_the_adsorbate_on_the_mesh": {"highest_filled": -6.27, "lowest_empty": -4.2, "shares_of_those_on_the_adsorbate": [0.01, 0.52]}}, "HSE06": {"clean_slab_over_the_whole_zone": {"highest_filled": -6.12, "lowest_empty": -3.79}, "free_adsorbate": {"highest_filled": -8.32, "lowest_empty": -3.57}, "clean_slab_on_the_mesh": {"highest_filled": -6.19, "lowest_empty": -3.69}, "with_the_adsorbate_on_the_mesh": {"highest_filled": -6.42, "lowest_empty": -3.93, "shares_of_those_on_the_adsorbate": [0.0, 0.01]}}}, "runs_below": "They are those on the slab with its adsorbate, and any that ran out of memory. The references' had like inputs, and are left out with their warnings. The first steps were stopped after six on purpose, which the DFT code can call a failure.", "run_times": ["search for poses with the learned potential PET-MAD-S 1.6.0 and D3 (50 atoms): 215 s on 16 vCPUs (AMD EPYC).", "r²SCAN+rVV10 first steps from several poses in the DFT code, 2 runs (50 atoms): 521 to 535 s each on 8 vCPUs (Intel Xeon).", "r²SCAN+rVV10 relaxation, 4 runs (50 atoms): 36 to 72 s each on 8 vCPUs (AMD EPYC, Intel Xeon).", "r²SCAN+rVV10 forces at displaced structures, for vibrations, in the DFT code (50 atoms): 660 s on 8 vCPUs (Intel Xeon).", "r²SCAN+rVV10 single point, 2 runs (50 atoms): 312 to 351 s each on 8 vCPUs (Intel Xeon).", "rev-vdW-DF2 and RPBE single points (50 atoms): 84 s on 8 vCPUs (Intel Xeon).", "HSE06 single point (50 atoms): 552 s on 8 vCPUs (AMD EPYC).", "ωB97M-V single point (50 atoms): 2,243 s on 8 vCPUs (AMD EPYC)."]}